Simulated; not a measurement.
{"formula": "Sc2Ga3Al", "space_group": "P6_3/mmc", "property": "electric field gradients and quadrupole couplings", "method": {"name": "r²SCAN", "program": "dft", "known_error": "In our tests on 74 crystals, 83 quadrupole couplings of various elements lay typically 10% from the measured ones, and within 25% four times in five, though small ones can be far off."}, "notes": ["The gradients are for atoms at rest. Vzz is the tensor's principal value of largest size. A coupling is the size of eQVzz/h, for the isotope's tabulated quadrupole moment Q (Stone, IAEA, INDC(NDS)-0833, 2021)."], "caution": "Some of these results are doubtful; see the notes after them.", "structure": {"cell": {"a": 5.285, "c": 8.587}, "sites": [["Sc", "4f", "1/3", "2/3", 0.0659], ["Ga", "6h", 0.8274, 0.6548, 0.25], ["Al", "2a", 0, 0, 0]], "relaxed_in": "r²SCAN", "starting_structure": "a calculated one from the Alexandria database"}, "values": {"sites": {"Sc": {"Vzz_1e21_V_per_m2": -0.04}, "Ga": {"Vzz_1e21_V_per_m2": 3.79, "asymmetry": 0.61, "isotope": "69Ga", "quadrupole_coupling_size_MHz": 15.7, "highest_NQR_line_MHz": 8.31}, "Al": {"Vzz_1e21_V_per_m2": 1.8, "asymmetry": 0.0, "Vzz_axis": "along c", "isotope": "27Al", "quadrupole_coupling_size_MHz": 6.37, "highest_NQR_line_MHz": 1.91}}}, "ground_state": {"method": "r²SCAN", "program": "dft", "energy_above_hull_meV_per_atom": 47, "magnetic_order": "none"}, "notes_on_the_results": {"notes": ["By Löwdin's projections, Al's p orbital along the axis of Vzz holds 0.61 electrons, and the two across it 0.83 each on average. These counts move charge from anions to cations, so they compare only between sites with like neighbours, and to about 0.03 electron. In our tests such counts followed large changes of a gradient, but not always those of about 10%.", "At Sc and Ga, a coarser mesh of k-points may change the gradient by up to a quarter, or by 0.04 × 10²¹ V/m² where it is small.", "At Sc the asymmetry comes out as 0.00, and 45Sc's coupling and highest NQR line as 0.207 and 0.044 MHz. Only Vzz is given as a value, and it shows only that the gradient is near zero, since in a metal so small a one may be mostly the k-mesh's noise.", "The remaining notes are on the crystal's structure and ground state.", "Another structure of this formula, one from Alexandria in space group Fmmm, lies 30 meV per atom below the crystal."]}, "run_times": {"this_property": ["r²SCAN single point with electric field gradients (12 atoms, 1,152 k-points): 8 s on 16 vCPUs (AMD EPYC).", "r²SCAN single point with electric field gradients (12 atoms, 600 k-points): 13 s on 4 vCPUs (AMD EPYC).", "r²SCAN single point (12 atoms, 600 k-points): 21 s on 4 vCPUs (AMD EPYC).", "Together these used 4.4 vCPU-minutes."]}}